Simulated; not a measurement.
{"material": "amorphous SiO₂/largely crystalline HfO₂ with an oxide layer of 75% Ba and 25% Rb", "family": "dipole layers between amorphous silica and largely crystalline hafnia", "design": {"dopant": "Ba", "codopant": "Rb", "share": 25}, "added_cations_1e14_per_cm2": {"Ba": 5.44, "Rb": 1.81}, "method": "Learned potentials made this structure. NEP89 quenched the two films, and PET-MAD relaxed them, and then, with every mass set to 25 u, melted the middle of the stack at 5000 K, held it at 3200 K for 4.5 ps, cooled it to 1400 K in 9 ps and then to 100 K, and relaxed it. r²SCAN at 500 eV (PAW, Γ point, dipole correction) then relaxed it for up to 12 steps, towards 0.12 eV/Å. Atoms tagged 0 stayed where the potentials put them, and those tagged 2 moved as one body. The undoped stacks' and crystalline oxides' values were calculated beforehand in the DFT code, with the same PAW files. A threshold shift is the vacuum step of a blank, which is the same stack with a layer of HfO₂, less this stack's.", "check_against_measurements": "This method missed its check: for six elements, differences between mean shifts were 0.32 V off, where 0.25 was allowed and predicting no change gives 0.44. That supports a large change's direction, and not its size. The other quantities are unchecked. No measured shift was compared for Ba. No measured shift was compared for Rb.", "limits": "There is no silicon channel, gate metal or fixed charge, and the layer was put at the interface by hand. The potentials have no explicit long-range electrostatics. PET-MAD's energies favour large dipoles more than r²SCAN's do, so it probably exaggerates differences between layers. The slab's free faces can set its gap. The melt's height is fixed by an assumed volume for each oxide, which the added thickness mostly repeats.", "note": "This is one small glass. Its step scatters from glass to glass by 0.6 to 1.2 V, depending on the layer, so only the mean of many is a prediction. A state's shares are as the DFT code divides it among the atoms, and another division would give other shares.", "zero_of_the_shifts": "The blank only adds HfO₂ to HfO₂, which should shift nothing, yet its vacuum step lies 0.26 ± 0.05 V from that of the stack with no layer, for an unknown cause. So the zero of these shifts is unsure by about that much, and those from the blank were mostly more negative than the measured ones.", "threshold_shift_of_all_cells_V": {"mean": -1.419, "standard_error": 0.091, "cells": 123, "mean_from_the_stack_with_no_layer": -1.155}, "r2SCAN": {"vacuum_step_hafnia_less_silica_eV": -0.23, "slab_gap_eV": 3.905, "highest_filled_state_shares": {"O": 0.94, "Si": 0.0, "Hf": 0.04, "Ba": 0.02, "Rb": 0.0}, "lowest_empty_state_shares": {"O": 0.65, "Si": 0.19, "Hf": 0.02, "Ba": 0.09, "Rb": 0.05}, "threshold_shift_V": -1.388, "largest_force_left_eV_per_angstrom": 0.106, "dopants": {"Ba": {"effective_coordination_number": 5.4, "oxygen_bond_angstrom": 2.676, "share_of_its_oxygens_on_Si": 0.46, "share_of_its_oxygens_on_Hf": 0.62}, "Rb": {"effective_coordination_number": 4.34, "oxygen_bond_angstrom": 2.879, "share_of_its_oxygens_on_Si": 0.78, "share_of_its_oxygens_on_Hf": 0.33}}, "Si_O_Si_bridges": 44, "oxygens_on_one_Si": 8, "O_O_bonds": 0}, "structure_from_the_learned_potentials": {"cell_angstrom": [10.5, 10.5, 30.0], "elements": "O O O O Si O Si O O O O O Si O O Si Si Si O Si Si O O O Si O Si O O Si O O O Si O O O O O Si Si O O Si O O O O O Si Si O O O O O O Si Si O Si O O O Si Si O O Si O O Si O O Hf Hf O O O O O O O O O Hf Hf O Hf O Hf Hf Hf Hf O O Hf O Hf O O O O O O O O Hf Hf O Hf Hf Hf O O O Hf O O O O O O Hf O Hf O O O O O O Hf Hf O O O Hf O O O O Hf Hf O Ba Ba O Ba Ba O O Ba Ba O Rb O O Rb", "tags": "101100001101111010111001000011101101111100010001011101000000111001010010112112121122211212111222212212111212222211222221211211111212212111122212111111111111111", "positions_angstrom": [[5.015, 7.834, 10.333], [8.443, 6.073, 7.95], [3.503, 3.582, 11.575], [5.747, 9.248, 12.443], [9.724, 2.888, 8.432], [2.887, 0.908, 8.136], [4.263, 3.494, 7.104], [10.034, 6.24, 5.94], [0.721, 9.78, 10.094], [10.481, 0.808, 11.992], [4.219, 4.968, 6.437], [7.567, 7.625, 11.394], [3.195, 1.899, 9.398], [3.13, 6.118, 10.826], [9.752, 6.716, 10.299], [7.697, 0.242, 5.961], [0.371, 0.925, 10.43], [8.454, 5.959, 6.317], [6.11, 3.181, 11.283], [0.078, 5.186, 13.341], [2.867, 5.016, 11.989], [3.634, 6.554, 8.299], [2.22, 6.694, 6.134], [6.037, 5.616, 12.224], [1.938, 1.7, 7.05], [7.77, 4.581, 5.727], [6.352, 8.117, 6.221], [4.83, 7.526, 6.077], [7.88, 4.897, 10.357], [4.691, 2.443, 11.703], [3.656, 5.428, 13.356], [3.028, 2.708, 6.348], [8.92, 8.813, 9.082], [9.005, 5.575, 9.395], [8.655, 2.882, 7.244], [9.649, 1.741, 9.658], [9.727, 3.849, 13.676], [1.275, 4.974, 12.236], [1.79, 1.753, 10.276], [6.373, 4.755, 10.903], [7.491, 9.409, 8.604], [9.236, 10.458, 5.518], [0.541, 7.594, 8.035], [10.363, 10.045, 13.109], [6.641, 9.567, 5.489], [3.904, 3.24, 8.696], [10.012, 4.357, 9.066], [6.722, 9.727, 9.983], [6.643, 8.289, 7.804], [4.313, 6.482, 9.767], [5.33, 5.415, 13.701], [1.323, 9.686, 13.698], [7.672, 0.173, 7.595], [9.78, 8.778, 12.179], [0.144, 10.117, 7.803], [0.609, 8.67, 5.634], [5.844, 3.1, 6.933], [0.024, 8.908, 8.883], [0.727, 7.261, 6.435], [7.322, 1.73, 5.409], [9.149, 7.397, 11.682], [9.494, 6.313, 12.839], [5.423, 5.304, 9.714], [1.306, 0.767, 5.878], [0.179, 10.134, 6.172], [6.279, 8.61, 11.112], [0.671, 2.4, 7.85], [5.502, 6.613, 14.732], [3.73, 6.478, 6.701], [7.495, 7.1, 5.675], [4.316, 1.399, 10.451], [7.357, 3.101, 6.316], [5.274, 5.377, 20.814], [5.133, 3.384, 18.854], [7.439, 7.123, 24.163], [0.932, 3.467, 20.468], [2.957, 8.84, 17.202], [8.587, 1.874, 24.59], [7.4, 1.739, 20.376], [8.913, 3.625, 22.778], [7.433, 10.047, 18.684], [3.914, 5.177, 17.044], [3.336, 5.37, 24.588], [0.939, 3.621, 22.585], [0.9, 8.873, 24.543], [1.079, 7.327, 20.479], [0.992, 0.244, 20.302], [8.588, 8.872, 24.591], [6.38, 3.432, 20.461], [6.188, 3.626, 22.578], [3.716, 8.796, 18.954], [3.6, 1.923, 19.46], [3.983, 5.29, 18.945], [7.439, 3.624, 24.164], [3.342, 8.877, 24.587], [6.146, 8.875, 24.532], [4.778, 8.876, 23.057], [2.665, 3.852, 19.496], [10.03, 8.874, 23.068], [3.342, 1.874, 24.587], [9.2, 5.422, 16.924], [3.658, 3.624, 22.77], [10.249, 8.926, 20.982], [0.731, 5.506, 14.786], [4.98, 8.807, 20.892], [3.663, 7.124, 22.778], [10.44, 3.793, 18.779], [4.778, 1.876, 23.057], [7.442, 0.122, 24.164], [0.898, 1.875, 24.545], [10.03, 1.875, 23.07], [2.192, 3.622, 24.168], [6.32, 0.042, 20.36], [7.524, 8.896, 20.928], [8.911, 7.127, 22.772], [6.142, 5.374, 24.535], [2.192, 7.124, 24.168], [6.189, 7.122, 22.576], [0.941, 7.126, 22.584], [4.701, 0.132, 19.033], [3.662, 0.126, 22.771], [2.638, 6.684, 19.474], [2.257, 1.818, 20.931], [2.197, 0.123, 24.169], [10.366, 7.33, 18.899], [6.271, 7.252, 20.458], [7.746, 4.358, 19.387], [10.229, 1.858, 20.871], [4.964, 1.844, 20.99], [0.894, 5.378, 24.536], [5.809, 4.019, 14.305], [8.584, 5.376, 24.587], [4.776, 5.373, 23.059], [10.026, 3.911, 15.766], [6.146, 1.876, 24.531], [5.087, 7.203, 18.794], [0.032, 5.42, 20.859], [9.343, 5.489, 18.87], [7.851, 6.999, 19.208], [8.915, 0.124, 22.778], [0.94, 0.123, 22.588], [6.19, 0.123, 22.578], [8.865, 8.825, 19.407], [10.026, 5.377, 23.063], [4.68, 1.586, 13.016], [7.715, 2.135, 13.594], [1.023, 0.005, 16.393], [2.117, 0.859, 18.638], [6.578, 4.917, 16.629], [8.751, 1.817, 18.236], [9.301, 10.488, 14.212], [10.2, 10.252, 18.756], [2.884, 6.913, 15.591], [3.363, 9.906, 12.136], [2.215, 9.072, 20.305], [3.328, 2.971, 15.23], [8.288, 2.974, 15.92], [0.749, 2.51, 16.169], [7.402, 8.5, 14.584]]}, "structure_after_r2SCAN": {"cell_angstrom": [10.5, 10.5, 30.0], "elements": "O O O O Si O Si O O O O O Si O O Si Si Si O Si Si O O O Si O Si O O Si O O O Si O O O O O Si Si O O Si O O O O O Si Si O O O O O O Si Si O Si O O O Si Si O O Si O O Si O O Hf Hf O O O O O O O O O Hf Hf O Hf O Hf Hf Hf Hf O O Hf O Hf O O O O O O O O Hf Hf O Hf Hf Hf O O O Hf O O O O O O Hf O Hf O O O O O O Hf Hf O O O Hf O O O O Hf Hf O Ba Ba O Ba Ba O O Ba Ba O Rb O O Rb", "tags": "101100001101111010111001000011101101111100010001011101000000111001010010112112121122211212111222212212111212222211222221211211111212212111122212111111111111111", "positions_angstrom": [[4.945, 7.833, 10.371], [8.443, 6.073, 7.95], [3.426, 3.559, 11.552], [5.736, 9.255, 12.452], [9.724, 2.888, 8.432], [2.887, 0.908, 8.136], [4.263, 3.494, 7.104], [10.034, 6.24, 5.94], [0.735, 9.771, 10.082], [10.469, 0.765, 11.985], [4.219, 4.968, 6.437], [7.519, 7.606, 11.36], [3.181, 1.9, 9.401], [3.031, 6.072, 10.778], [9.717, 6.702, 10.289], [7.697, 0.242, 5.961], [0.359, 0.91, 10.429], [8.454, 5.959, 6.317], [6.049, 3.182, 11.289], [-0.062, 5.094, 13.325], [2.756, 4.987, 11.958], [3.634, 6.554, 8.299], [2.22, 6.694, 6.134], [5.985, 5.607, 12.255], [1.938, 1.7, 7.05], [7.77, 4.581, 5.727], [6.352, 8.117, 6.221], [4.83, 7.526, 6.077], [7.834, 4.877, 10.343], [4.63, 2.442, 11.708], [3.543, 5.447, 13.306], [3.028, 2.708, 6.348], [8.92, 8.82, 9.072], [8.978, 5.555, 9.401], [8.655, 2.882, 7.244], [9.643, 1.73, 9.646], [9.546, 3.776, 13.627], [1.167, 4.898, 12.235], [1.768, 1.748, 10.264], [6.333, 4.757, 10.93], [7.491, 9.409, 8.604], [9.236, 10.458, 5.518], [0.541, 7.594, 8.035], [10.307, 9.993, 13.092], [6.641, 9.567, 5.489], [3.904, 3.24, 8.696], [10.012, 4.357, 9.066], [6.7, 9.713, 9.977], [6.643, 8.289, 7.804], [4.264, 6.476, 9.787], [5.201, 5.384, 13.701], [1.259, 9.623, 13.695], [7.672, 0.173, 7.595], [9.755, 8.741, 12.135], [0.144, 10.117, 7.803], [0.609, 8.67, 5.634], [5.844, 3.1, 6.933], [0.024, 8.908, 8.883], [0.727, 7.261, 6.435], [7.322, 1.73, 5.409], [9.096, 7.366, 11.67], [9.399, 6.262, 12.812], [5.386, 5.311, 9.742], [1.306, 0.767, 5.878], [0.179, 10.134, 6.172], [6.238, 8.604, 11.113], [0.671, 2.4, 7.85], [5.359, 6.56, 14.76], [3.73, 6.478, 6.701], [7.495, 7.1, 5.675], [4.294, 1.392, 10.452], [7.357, 3.101, 6.316], [4.961, 5.295, 20.795], [4.818, 3.307, 18.831], [7.123, 7.043, 24.161], [0.619, 3.393, 20.469], [2.682, 8.77, 17.197], [8.271, 1.793, 24.589], [7.074, 1.665, 20.363], [8.597, 3.544, 22.776], [7.113, 9.968, 18.68], [3.609, 5.115, 17.025], [3.02, 5.289, 24.586], [0.623, 3.54, 22.583], [0.584, 8.792, 24.541], [0.76, 7.252, 20.476], [0.673, 0.166, 20.306], [8.272, 8.791, 24.589], [6.056, 3.356, 20.45], [5.871, 3.545, 22.576], [3.407, 8.699, 18.972], [3.274, 1.854, 19.459], [3.668, 5.215, 18.931], [7.123, 3.543, 24.162], [3.026, 8.796, 24.585], [5.83, 8.794, 24.53], [4.462, 8.795, 23.056], [2.353, 3.786, 19.504], [9.714, 8.793, 23.067], [3.025, 1.793, 24.585], [8.909, 5.35, 16.909], [3.342, 3.543, 22.768], [9.924, 8.845, 20.978], [0.555, 5.409, 14.784], [4.656, 8.719, 20.881], [3.347, 7.044, 22.776], [10.144, 3.721, 18.766], [4.462, 1.795, 23.055], [7.126, 0.042, 24.162], [0.581, 1.794, 24.544], [9.714, 1.794, 23.068], [1.876, 3.542, 24.166], [5.997, -0.028, 20.352], [7.194, 8.824, 20.925], [8.595, 7.046, 22.771], [5.826, 5.294, 24.533], [1.876, 7.043, 24.166], [5.873, 7.042, 22.574], [0.625, 7.046, 22.582], [4.37, 0.049, 19.038], [3.346, 0.046, 22.769], [2.334, 6.618, 19.481], [1.943, 1.737, 20.934], [1.88, 0.043, 24.167], [10.054, 7.251, 18.892], [5.951, 7.171, 20.458], [7.429, 4.263, 19.351], [9.911, 1.785, 20.85], [4.647, 1.776, 20.978], [0.578, 5.297, 24.534], [5.604, 3.954, 14.269], [8.268, 5.296, 24.585], [4.459, 5.293, 23.058], [9.776, 3.848, 15.749], [5.83, 1.796, 24.529], [4.785, 7.12, 18.782], [-0.292, 5.342, 20.848], [9.038, 5.409, 18.863], [7.537, 6.906, 19.22], [8.598, 0.043, 22.776], [0.624, 0.042, 22.586], [5.873, 0.042, 22.576], [8.54, 8.742, 19.412], [9.71, 5.296, 23.061], [4.615, 1.567, 13.008], [7.521, 2.002, 13.594], [0.746, -0.061, 16.428], [1.782, 0.799, 18.642], [6.29, 4.759, 16.669], [8.466, 1.747, 18.27], [9.211, 10.407, 14.172], [9.886, 10.161, 18.752], [2.692, 6.892, 15.556], [3.324, 9.915, 12.186], [1.885, 8.993, 20.292], [3.039, 2.963, 15.15], [8.054, 2.884, 15.885], [0.504, 2.462, 16.152], [7.304, 8.41, 14.684]]}, "run_times": ["melt and quench of 2 cells with the learned potential PET-MAD, 64 runs (159 atoms): 1,761 to 6,635 s each on 4 vCPUs (AMD EPYC, Intel Xeon).", "r²SCAN relaxation, 123 runs (159 atoms): 126 to 4,817 s each on 16 vCPUs (AMD EPYC, Intel Xeon).", "HSE06 single point, 4 runs (159 atoms): 655 to 1,001 s each on 16 vCPUs (Intel Xeon)."]}